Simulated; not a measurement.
{"formula": "KNaPaTe3", "space_group": "P2_1/m", "property": "magnetic ground state among collinear orders", "method": {"name": "r²SCAN+rVV10", "program": "dft", "known_error": "On compounds of Ce, Yb and the actinides in our tests, it told rightly whether a magnet has a net moment or is an antiferromagnet in 29 of 41, and gave moments to 30 of 43 that have no magnetic order. Its competing phases and elements may have used any of our builds. Put on one zero, their energies agreed within 0.13 meV per atom in nine of ten, but about one magnetic run in fifty ended in another state."}, "notes": ["The moments are spins alone, and a site's is that within a sphere whose radius is about 0.4 of its atom's shortest bond.", "The values with spin–orbit coupling rest on a further run, with no atom moved and the spins started along c. All the others leave it out.", "Few compounds of Pa have been made, so a missing competing phase is likelier than usual.", "A partly filled 5f shell has several states in r²SCAN, and a calculation can end in one that is up to 0.1 eV per atom above the lowest, with another gap and another ranking of the magnetic orders.", "The moments on protactinium are the spins alone, without the orbital moment, which opposes the spin and is usually as large or larger. The real moments on protactinium, and their order, may be quite different, or they may vanish.", "The fillings of the 5f orbitals in these states weren't compared, so some of the difference between them may not be a coupling of the spins.", "With moments on an open 5f shell, the gap in r²SCAN+rVV10 was typically one to two thirds of HSE06's in our tests, both without spin–orbit coupling, which may narrow them.", "With spin–orbit coupling a gap in r²SCAN+rVV10 is usually too narrow, so it needn't be nearer the real one than the gap without."], "caution": "Some of these results are doubtful; see the notes after them.", "values": {"magnetic_order": "antiferromagnetic", "kind_of_order_is_decided_in_this_method": true, "net_moment_μB_per_formula_unit": 0.0, "site_moments_μB": {"Pa": [1.04, -1.04]}, "with_spin_orbit": {"sizes_of_spin_moments_μB": {"Pa": 0.94}}, "without_it_on_the_same_k_points": {"sizes_of_spin_moments_μB": {"Pa": 1.04}}, "list_of_orders": [{"order": "the ground state's order (spins opposed in all of the Pa–Pa pairs at 4.47 Å, half at 4.81 Å, half at 7.52 Å and none at 8.44 Å)", "energy_meV_per_magnetic_atom": -80}, {"order": "spins opposed in all of the Pa–Pa pairs at 4.47 Å, half at 4.81 Å, half at 7.52 Å and all at 8.44 Å", "energy_meV_per_magnetic_atom": -80}, {"order": "spins opposed in none of the Pa–Pa pairs at 4.47 Å, none at 4.81 Å, all at 7.52 Å and none at 8.44 Å", "energy_meV_per_magnetic_atom": -0.1}, {"order": "spins opposed in none of the Pa–Pa pairs at 4.47 Å, none at 4.81 Å, none at 7.52 Å and all at 8.44 Å", "energy_meV_per_magnetic_atom": 0.0}, {"order": "parallel spins", "energy_meV_per_magnetic_atom": 0}]}, "structure": {"cell": {"a": 8.412, "b": 4.567, "c": 10.953, "beta": 92.67}, "sites": [["K", "2e", 0.0796, 0.25, 0.1649], ["Na", "2e", 0.7659, 0.25, 0.5048], ["Pa", "2e", 0.4111, 0.25, 0.8138], ["Te", "2e", 0.1092, 0.25, 0.6649], ["Te", "2e", 0.4353, 0.25, 0.3289], ["Te", "2e", 0.7064, 0.25, 0.0105]], "relaxed_in": "r²SCAN+rVV10", "starting_structure": "a calculated one from the Alexandria database"}, "ground_state": {"method": "r²SCAN+rVV10", "program": "dft", "energy_above_hull_meV_per_atom": 45}, "notes_on_the_results": {"notes": ["By their coarse meshes of k-points, the list's energies can be several meV off.", "Spins are opposed in all of the Pa–Pa pairs at 4.57 Å and in half at 4.85 Å. The spins form alternating (210) layers, 3.1 Å apart.", "This is the lowest state found from 11 collinear starts. The list's distances and energies, per Pa, are from rougher runs with fewer k-points, on the structure relaxed from parallel spins. With the two compared states relaxed and with the full k-points, this state lies 94 meV per Pa below parallel spins. The list leaves out further states, from +0.2 up. In the list, the states at −0.1, 0.0 and 0 are metals.", "The ground state's band edges weren't searched for again with spin–orbit coupling, so its gap with that may be too wide."]}}